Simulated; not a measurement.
{"series": "The asymmetric 8.9° tilt boundary about [111], (0 1 -1)/(1 5 -6) in cubic conductors", "what_changes": "the conductor", "about": "These values are gathered from the members' own records, and the series may have further members that aren't given here. A pair of members is compared in the methods that have both. The methods disagree on it if two put it in opposite orders, each by more than any stated margin, and it's otherwise too close to tell if one is within that margin. Signs are counted likewise. A percentage is null where the mean size is within the margin. Agreement between methods doesn't show that they're right.", "quantities": [{"quantity": "the specific resistance at 300 K, in fΩ m²", "methods_and_checks": ["Plane-wave DFT, of one flat boundary in a small repeat, which r²SCAN relaxed from learned potentials' proposals. A resistance is from the Landauer transmission, and leaves out the perfect crystals' ballistic one. This method missed its lab check. As a share of what measured polycrystals show for each boundary crossed, which is itself uncertain by up to twofold, the median resistance of three to five clean general boundaries was about 110% in Al, 30% in Cu and 30% in Ni. Against less certain measurements it was about 110% in Ag, 50% in Au and 90% in Mo. In Zn the search gave too few boundaries to compare. Earlier studies by this method missed too, as real boundaries in bulk metals resisted more than the calculated ones. These energies haven't been compared with measurements."], "members": [{"member": "Cu (fcc)", "note": "Fewer than two of the independent searches ended on a form that r²SCAN puts within 0.03 J/m² of this one, so a lower one may well exist. A candidate that r²SCAN put 0.05 J/m² (9%) lower was set aside, since even a grain's middle had left the crystal's sites. That gain may come only from the cell's two boundaries meeting, but between thicker grains this one may spread further. Atoms in the middle between the two boundaries lie up to 0.3 Å from the crystal's sites, so the junction is strained where it meets the perfect crystals, and a longer cell may give other values.", "r²SCAN": 0.0535, "PBEsol": 0.0541, "LAK": 0.0544}, {"member": "Ir (fcc)", "note": "In PBEsol and PBEsol+SOC: a crystal's potential in the slab strays from its bulk's by over 0.15 eV somewhere, so the slab may be too short.", "r²SCAN": 0.29, "PBEsol": 0.288, "LAK": 0.301, "PBEsol+SOC": 0.317}, {"member": "Rh (fcc)", "note": "Fewer than two of the independent searches ended on a form that r²SCAN puts within 0.03 J/m² of this one, so a lower one may well exist. A candidate that r²SCAN put 0.90 J/m² (77%) lower was set aside, since even a grain's middle had left the crystal's sites. That gain may come only from the cell's two boundaries meeting, but between thicker grains this one may spread further.", "r²SCAN": 0.173, "PBEsol": 0.176, "LAK": 0.169}], "agreement": {"margin": 0.01, "all methods": {"on_each_member's_sign": {"agree": 3, "disagree": 0}, "on_each_pair's_order": {"agree": 3, "disagree": 0}}, "PBEsol against r²SCAN": {"on_each_member's_sign": {"agree": 3, "disagree": 0}, "on_each_pair's_order": {"agree": 3, "disagree": 0}, "mean_difference": 0.000533, "mean_absolute_difference_as_percent_of_the_mean_size": 1.1, "mean_absolute_difference_in_changes_between_members_as_percent_of_their_mean_size": 2.1}, "LAK against r²SCAN": {"on_each_member's_sign": {"agree": 3, "disagree": 0}, "on_each_pair's_order": {"agree": 3, "disagree": 0}, "mean_difference": 0.00263, "mean_absolute_difference_as_percent_of_the_mean_size": 3.1, "mean_absolute_difference_in_changes_between_members_as_percent_of_their_mean_size": 6.3}}}, {"quantity": "the energy, in J/m²", "methods_and_checks": ["Plane-wave DFT, of one flat boundary in a small repeat, which r²SCAN relaxed from learned potentials' proposals. A resistance is from the Landauer transmission, and leaves out the perfect crystals' ballistic one. This method missed its lab check. As a share of what measured polycrystals show for each boundary crossed, which is itself uncertain by up to twofold, the median resistance of three to five clean general boundaries was about 110% in Al, 30% in Cu and 30% in Ni. Against less certain measurements it was about 110% in Ag, 50% in Au and 90% in Mo. In Zn the search gave too few boundaries to compare. Earlier studies by this method missed too, as real boundaries in bulk metals resisted more than the calculated ones. These energies haven't been compared with measurements."], "members": [{"member": "Cu (fcc)", "note": "Fewer than two of the independent searches ended on a form that r²SCAN puts within 0.03 J/m² of this one, so a lower one may well exist. A candidate that r²SCAN put 0.05 J/m² (9%) lower was set aside, since even a grain's middle had left the crystal's sites. That gain may come only from the cell's two boundaries meeting, but between thicker grains this one may spread further. Atoms in the middle between the two boundaries lie up to 0.3 Å from the crystal's sites, so the junction is strained where it meets the perfect crystals, and a longer cell may give other values.", "r²SCAN": 0.54, "PBEsol": 0.56, "RPBE": 0.44}, {"member": "Ir (fcc)", "note": "In PBEsol and PBEsol+SOC: a crystal's potential in the slab strays from its bulk's by over 0.15 eV somewhere, so the slab may be too short.", "r²SCAN": 1.42, "PBEsol": 1.53, "RPBE": 1.29}, {"member": "Rh (fcc)", "note": "Fewer than two of the independent searches ended on a form that r²SCAN puts within 0.03 J/m² of this one, so a lower one may well exist. A candidate that r²SCAN put 0.90 J/m² (77%) lower was set aside, since even a grain's middle had left the crystal's sites. That gain may come only from the cell's two boundaries meeting, but between thicker grains this one may spread further.", "r²SCAN": 1.15, "PBEsol": 1.24, "RPBE": 1.03}], "agreement": {"margin": 0.03, "all methods": {"on_each_member's_sign": {"agree": 3, "disagree": 0}, "on_each_pair's_order": {"agree": 3, "disagree": 0}}, "PBEsol against r²SCAN": {"on_each_member's_sign": {"agree": 3, "disagree": 0}, "on_each_pair's_order": {"agree": 3, "disagree": 0}, "mean_difference": 0.0733, "mean_absolute_difference_as_percent_of_the_mean_size": 7.1, "mean_absolute_difference_in_changes_between_members_as_percent_of_their_mean_size": 10.2}, "RPBE against r²SCAN": {"on_each_member's_sign": {"agree": 3, "disagree": 0}, "on_each_pair's_order": {"agree": 3, "disagree": 0}, "mean_difference": -0.117, "mean_absolute_difference_as_percent_of_the_mean_size": 11.3, "mean_absolute_difference_in_changes_between_members_as_percent_of_their_mean_size": 3.4}}}]}